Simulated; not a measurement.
{"formula": "KLiCrCl6", "space_group": "C2", "property": "orbital make-up of the electronic states", "method": {"name": "r²SCAN+U+rVV10 (U = 1 eV on Cr), with Löwdin's projections of the states", "program": "our DFT code", "known_error": "In our tests on eleven compounds of Cr to Ni, VASP's U, which acts on other orbitals than our DFT code's, gave the d states 1 to 9 points more of the valence edge, in one made the lowest empty state another band's, and moved the d states' centre up by up to 0.4 eV and the anion's p down by up to 0.6 in the five where those were compared, while another choice of orbitals often changes a share by 10 to 60% of itself."}, "notes": ["Our DFT code projects the states on free atoms' orbitals, made orthogonal by Löwdin's method, and our own script averages over energy, so counts and shares are approximate.", "A shell's centre is the mean energy of the middle 80% of its filled states, over all its element's atoms, and its marks are the means around their 10% and 90% points. Its count includes its share of the bonds, so a formally empty shell has one too.", "Energies are from the valence-band top, and states are counted down to −17 eV. A shell may have gaps between its marks, so its centre is a mean and needn't be a level. Weight in a distant band can pull a mark far out, and the centre too.", "The U lowers the filled states of the shell that it acts on and raises the empty ones, so these figures depend on its size.", "The shares of the highest filled and the lowest empty state are means over any states that are degenerate with them. Those within 0.3 eV can differ, since a flatter band nearby can outweigh that state.", "The rest of the states lies in shells that aren't named, such as most elements' outer s, or in no orbital, as between the atoms. Most metals' empty p shells aren't projected on, so their neighbours' counts and shares take in part of that weight.", "The remaining notes are on the crystal's structure and ground state.", "In our tests on five chlorides and bromides, the gap in r²SCAN with a U was up to 1.5 eV too narrow.", "r²SCAN+U+rVV10 can choose the wrong magnetic order, or give one to a crystal that really has none.", "With a U, an order of the d orbitals can distort a crystal far more than it really does."], "caution": "The crystal's structure or ground state is in some doubt; see the notes after the results.", "values": {"filled_shells": {"K 3p": {"electrons_per_atom": 6.0, "centre_eV": -11.31, "lower_mark_eV": -11.3, "upper_mark_eV": -11.3}, "Cr 3d": {"electrons_per_atom": 4.4, "centre_eV": -2.51, "lower_mark_eV": null, "upper_mark_eV": -0.5}, "Cl 3p": {"electrons_per_atom": 5.5, "centre_eV": -1.55, "lower_mark_eV": -3.2, "upper_mark_eV": -0.3}}, "shares_within_0.3_eV_of_the_valence_band_top_percent": {"Cl 3p": 93, "Cr 3d": 6, "the rest": 1}, "shares_within_0.3_eV_of_the_conduction_band_bottom_percent": {"Cl 3p": 56, "Cr 3d": 42, "the rest": 2}, "shares_of_the_highest_filled_state_percent": {"Cl 3p": 92, "Cr 3d": 7, "the rest": 1}, "shares_of_the_lowest_empty_state_percent": {"Cl 3p": 51, "Cr 3d": 46, "the rest": 3}, "other_spins_edge_below_the_valence_band_top_eV": 0.12, "other_spins_edge_above_the_conduction_band_bottom_eV": 2.68, "top_and_bottom_have_opposite_spins": false}, "structure": {"cell": {"a": 6.303, "b": 10.709, "c": 6.766, "beta": 90.03}, "sites": [["K", "2a", 0, 0, 0], ["Li", "2b", 0, 0.6705, 0.5], ["Cr", "2b", 0, 0.335, 0.5], ["Cl", "4c", 0.1373, 0.4897, 0.6954], ["Cl", "4c", 0.1715, 0.1873, 0.6978], ["Cl", "4c", 0.21, 0.8186, 0.7034]], "relaxed_in": "r²SCAN+U+rVV10 (U = 1 eV on Cr)", "starting_structure": "a calculated one from the Alexandria database"}, "ground_state": {"method": "r²SCAN+U+rVV10", "program": "our DFT code", "energy_above_hull_meV_per_atom": 116, "magnetic_order": "ferromagnetic", "kind_of_order_is_decided_in_this_method": false}, "notes_on_the_results": {"notes": ["Part of Cr 3d lies far down, among the s bands, which pull its lower mark down to −5.2 eV, so that isn't given as a value.", "The highest energy at which K 3p holds most of the states is −11.25 eV, and the next band begins 7.35 eV above that.", "The remaining notes are on the crystal's structure and ground state.", "The crystal's relaxation began in space group P312 with 9 atoms in the primitive cell, and didn't keep that symmetry.", "The magnetic order is undecided, since the lowest states are too close to rank with confidence.", "The electrons with a U may settle in several states, and this is the lowest that a search found in this cell."]}, "run_times": {"this_property": ["Our DFT code, r²SCAN+U+rVV10 single point with density of states (9 atoms, 180 k-points, 800-point k-mesh for the density of states, spin-polarised): 2.1 min on 16 vCPUs (Intel Xeon)."]}}